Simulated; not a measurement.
{"material": "amorphous Si₆₆B₂₁Ca₁₃ oxynitride with 16% N", "family": "silicate glasses and oxynitrides", "design": {"base": "Si", "second": "Ca", "second_percent": 13, "third": "B", "third_percent": 21, "fourth": null, "fourth_percent": 0, "nitrogen": 16}, "nominal_atomic_percent": {"B": 7.97, "Ca": 4.93, "N": 9.93, "O": 52.11, "Si": 25.05}, "method": "One cell of this glass, which learned potentials quenched from the melt and DFT then relaxed. One cell's values scatter about the glass's. Springs kept the hot anions from pairing. So fast a quench leaves more disorder than a real glass has, and the composition may really crystallise or unmix. VASP then calculated the cells in r²SCAN+rVV10 at one k-point, without spin. A cell counts as relaxed if no force is over 0.15 eV/Å. A learned potential proposes how the ions follow a strain or a field, and directions in which it slides are pinned. That can leave one cell's modulus a fifth too high. The moduli are Voigt's averages, an upper bound. Neighbours are counted within 1.32 times the cation's usual distance to its three nearest anions, and their means are over the cations. The mean bond length averages each kind of bond's median. The formation energy is from the elements' crystals and molecules, whose runs had their own cutoff and k-meshes, with no correction. The electrons' responses are plain r²SCAN's. The spectrum is of independent electrons on a finer mesh, with the empty bands raised by HSE06's shift. Tauc's line is fitted where α is 30,000 to 200,000 per cm, and no gap is given where it ends well below the cells' lowest transitions. The index is at 633 nm, from ε∞ in a finite field, with that spectrum's dispersion.", "check_against_measurements": {"summary": "Against measurements on dense films and bulk glasses of oxides and oxynitrides, this method's mean error, and its root-mean-square error in a change, were: density 1% low and 5% (45 cases); Young's modulus 18% low and 21% (29 cases); index 1% high and 3% (34 cases); dielectric constant κ 3% low and 37% (76 cases); Tauc gap 13% low and 23% (31 cases, and 1 with no value). Over amorphous materials of all sorts, they were 1% high and 2% for 50 bond lengths, and 1% high and 13% for 53 coordination numbers. No formation energy or thermal conductivity was compared.", "properties": {"density": {"bar": "met", "least_change_taken_as_resolved": "12%"}, "Young's modulus": {"bar": "missed, with an error in a change of 21% (23% among films), against a bar of 11% and 64% for predicting no change", "least_change_taken_as_resolved": "26%"}, "refractive index": {"bar": "missed, with an error in a change of 4.1% among films, against a bar of 3.5% and 19% for predicting no change", "least_change_taken_as_resolved": "7%"}, "dielectric constant κ": {"bar": "missed, with an error in a change of 37% (45% among films), against a bar of 15% and 90% for predicting no change", "least_change_taken_as_resolved": "45%"}, "Tauc gap": {"bar": "missed, with an error in a change of 23%, against a bar of 9% and 39% for predicting no change", "least_change_taken_as_resolved": "26%"}, "mean bond length": {"bar": "missed, with an error in a change of 2.7% among films, against a bar of 2% and 22% for predicting no change", "least_change_taken_as_resolved": "4%"}, "mean coordination number": {"bar": "missed, with an error in a change of 13% (15% among films), against a bar of 10% and 69% for predicting no change", "least_change_taken_as_resolved": "17%"}}}, "caution": "Some of these results are doubtful; see the notes after them.", "atoms_in_the_cell": {"B": 8, "Ca": 5, "N": 10, "O": 52, "Si": 25}, "density_g_per_cm3": 2.462, "youngs_modulus_gpa": 75.067, "mean_coordination": 3.974, "mean_bond_length_angstrom": 1.755, "formation_energy_ev_per_atom": -2.578, "static_dielectric_constant": 5.561, "refractive_index": 1.6, "tauc_gap_ev": 5.374, "bulk_modulus_gpa": 44.075, "shear_modulus_gpa": 30.863, "electronic_dielectric_constant": 2.519, "hse06_gap_between_levels_at_gamma_ev": 5.314, "failures": [], "structure_from_the_learned_potential": {"cubic_cell_side_angstrom": 10.991, "positions_angstrom": {"B": [[8.002, 10.568, 0.891], [8.594, 2.186, 7.371], [5.253, 9.745, 10.659], [4.326, 4.693, 1.516], [10.191, 9.349, 4.306], [1.995, 10.705, 5.372], [7.051, 6.082, 4.766], [3.138, 2.372, 1.135]], "Ca": [[5.373, 8.491, 5.608], [9.928, 10.204, 9.259], [3.948, 10.08, 2.646], [8.711, 0.881, 3.173], [8.97, 8.118, 0.896]], "N": [[1.287, 7.055, 6.228], [3.647, 7.851, 3.749], [7.437, 4.684, 4.311], [0.954, 3.543, 3.995], [3.755, 5.699, 2.367], [2.834, 1.641, 10.901], [0.001, 1.269, 2.689], [5.134, 9.137, 9.48], [6.914, 1.75, 4.473], [7.578, 7.016, 5.639]], "O": [[5.01, 10.579, 4.479], [9.358, 2.956, 4.71], [5.066, 1.293, 6.532], [0.931, 3.013, 9.631], [9.861, 4.464, 10.282], [9.782, 4.715, 2.833], [7.744, 2.994, 6.683], [10.924, 9.604, 3.183], [7.481, 3.194, 10.365], [8.802, 9.185, 7.151], [1.274, 9.623, 5.813], [2.88, 5.299, 4.788], [5.323, 5.71, 9.049], [10.148, 8.087, 4.801], [5.234, 10.282, 0.81], [7.083, 7.545, 8.102], [2.58, 0.446, 6.335], [2.574, 2.074, 2.357], [1.869, 10.511, 1.511], [5.567, 5.016, 0.936], [7.131, 6.821, 10.603], [0.796, 6.01, 8.637], [3.221, 2.821, 5.534], [6.909, 10.464, 6.003], [1.089, 6.724, 3.512], [9.616, 6.847, 7.615], [3.065, 8.708, 7.677], [3.19, 5.736, 7.603], [9.705, 2.173, 0.247], [2.612, 9.773, 10.141], [10.146, 7.753, 10.118], [3.103, 2.206, 8.172], [7.813, 6.005, 1.879], [8.242, 9.93, 2.066], [8.921, 0.838, 7.103], [7.578, 0.94, 1.021], [10.4, 5.489, 5.171], [3.253, 7.132, 9.81], [0.487, 0.262, 10.285], [2.048, 10.926, 4.024], [9.186, 2.731, 8.462], [1.304, 4.274, 6.571], [8.288, 10.002, 10.699], [5.898, 6.561, 4.096], [7.874, 3.261, 1.961], [0.715, 3.526, 1.216], [5.705, 7.549, 1.702], [3.197, 4.305, 9.775], [3.955, 3.455, 1.125], [9.408, 10.363, 4.891], [0.485, 8.648, 8.183], [7.82, 5.126, 8.689]], "Si": [[4.828, 6.956, 2.949], [1.013, 2.583, 2.551], [0.897, 10.89, 2.801], [6.478, 6.318, 0.984], [1.913, 0.06, 10.896], [10.72, 7.248, 8.745], [3.532, 8.709, 9.312], [7.692, 3.107, 5.046], [10.866, 3.266, 10.838], [8.489, 10.488, 6.263], [3.715, 5.713, 9.136], [2.554, 2.791, 9.591], [8.164, 4.657, 2.744], [2.691, 6.404, 3.593], [6.795, 6.319, 9.078], [0.222, 6.863, 4.901], [8.587, 3.928, 9.403], [1.59, 8.555, 6.989], [1.609, 5.712, 7.254], [5.929, 0.655, 5.262], [2.121, 3.928, 5.183], [8.13, 2.38, 0.606], [8.307, 7.568, 6.998], [3.522, 1.719, 6.683], [10.376, 4.157, 4.245]]}}, "structure_relaxed_by_dft": {"cubic_cell_side_angstrom": 10.977, "positions_angstrom": {"B": [[7.969, 10.547, 0.916], [8.59, 2.191, 7.361], [5.257, 9.745, 10.634], [4.328, 4.687, 1.517], [10.173, 9.33, 4.292], [1.992, 10.683, 5.369], [7.038, 6.09, 4.745], [3.154, 2.361, 1.137]], "Ca": [[5.388, 8.481, 5.573], [9.899, 10.184, 9.257], [3.953, 10.089, 2.625], [8.712, 0.898, 3.168], [8.985, 8.122, 0.933]], "N": [[1.282, 7.04, 6.225], [3.632, 7.847, 3.728], [7.43, 4.685, 4.308], [0.956, 3.53, 3.995], [3.731, 5.709, 2.331], [2.833, 1.633, 10.891], [0.012, 1.259, 2.687], [5.124, 9.118, 9.471], [6.904, 1.744, 4.467], [7.55, 7.046, 5.604]], "O": [[4.994, 10.558, 4.473], [9.336, 2.937, 4.693], [5.068, 1.283, 6.532], [0.928, 3.003, 9.615], [9.852, 4.466, 10.285], [9.778, 4.702, 2.825], [7.728, 2.997, 6.679], [10.904, 9.576, 3.165], [7.473, 3.189, 10.343], [8.793, 9.172, 7.14], [1.25, 9.616, 5.821], [2.887, 5.287, 4.772], [5.314, 5.703, 9.054], [10.123, 8.066, 4.789], [5.24, 10.298, 0.796], [7.058, 7.534, 8.077], [2.577, 0.444, 6.328], [2.591, 2.058, 2.365], [1.87, 10.481, 1.502], [5.582, 5.017, 0.957], [7.144, 6.811, 10.585], [0.785, 5.997, 8.636], [3.228, 2.812, 5.526], [6.902, 10.444, 5.987], [1.075, 6.7, 3.509], [9.593, 6.836, 7.604], [3.055, 8.693, 7.666], [3.187, 5.721, 7.602], [9.692, 2.169, 0.258], [2.606, 9.763, 10.116], [10.112, 7.747, 10.113], [3.102, 2.208, 8.162], [7.82, 6.023, 1.89], [8.206, 9.919, 2.102], [8.912, 0.844, 7.086], [7.564, 0.941, 1.025], [10.367, 5.47, 5.174], [3.238, 7.125, 9.808], [0.475, 0.258, 10.275], [2.05, 10.885, 4.016], [9.189, 2.738, 8.448], [1.304, 4.259, 6.566], [8.272, 9.973, 10.713], [5.898, 6.558, 4.042], [7.859, 3.267, 1.959], [0.733, 3.512, 1.217], [5.693, 7.563, 1.671], [3.181, 4.302, 9.781], [3.971, 3.444, 1.13], [9.403, 10.351, 4.881], [0.473, 8.635, 8.184], [7.814, 5.125, 8.672]], "Si": [[4.811, 6.961, 2.918], [1.028, 2.569, 2.554], [0.898, 10.862, 2.792], [6.486, 6.325, 0.984], [1.91, 0.061, 10.875], [10.69, 7.233, 8.743], [3.53, 8.696, 9.298], [7.675, 3.103, 5.042], [10.857, 3.259, 10.83], [8.483, 10.478, 6.252], [3.704, 5.704, 9.138], [2.553, 2.784, 9.585], [8.158, 4.661, 2.741], [2.683, 6.397, 3.579], [6.787, 6.313, 9.065], [0.213, 6.842, 4.905], [8.586, 3.931, 9.391], [1.575, 8.539, 6.988], [1.603, 5.695, 7.254], [5.918, 0.651, 5.253], [2.126, 3.92, 5.176], [8.115, 2.381, 0.608], [8.286, 7.56, 6.979], [3.524, 1.714, 6.68], [10.365, 4.141, 4.242]]}}, "notes_on_the_results": {"known_limit": "Over the 6 cells of amorphous Si₆₆B₂₁Ca₁₃ oxynitride with 16% N, 3 of the 48 B atoms have only two neighbours. The learned potential's fast quench often leaves such atoms, so boron's coordination here, and the properties that depend on it, needn't be a real glass's."}, "run_times": ["melt and quench on the learned potential PET-MAD-S 1.6 (with VASP's single points, to correct its pressure), 6 runs (100 to 103 atoms): 2,940 to 3,898 s each on 4 vCPUs (Intel Xeon).", "r²SCAN+rVV10 relaxation in VASP, 6 runs (100 to 103 atoms): 255 to 893 s each on 16 vCPUs (AMD EPYC, Intel Xeon).", "r²SCAN response to a field in VASP, 4 runs (100 atoms): 844 to 1,284 s each on 16 vCPUs (AMD EPYC, Intel Xeon).", "r²SCAN response to a field in VASP (again, by damped steps, as the Born charges had missed their sum rule), 2 runs (100 atoms): 1,314 to 1,530 s each on 16 vCPUs (Intel Xeon).", "r²SCAN+rVV10 force constants in VASP, 4 runs (100 atoms): 373 to 809 s each on 16 vCPUs (AMD EPYC, Intel Xeon).", "r²SCAN+rVV10 elastic constants in VASP, 6 runs (100 to 103 atoms): 841 to 1,609 s each on 16 vCPUs (AMD EPYC).", "HSE06 levels in VASP, 4 runs (100 atoms): 139 to 174 s each on 16 vCPUs (AMD EPYC).", "r²SCAN optical spectrum in VASP, 4 runs (100 atoms): 394 to 576 s each on 16 vCPUs (AMD EPYC, Intel Xeon)."]}